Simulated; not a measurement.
{"material": "amorphous P₀.₆Zr₀.₄O₂.₃ on 4H-SiC", "family": "amorphous insulators on GaN and silicon carbide", "design": {"channel": "4H-SiC", "host": "P", "guest": "Zr", "share": 0.4, "nitrogen": 0}, "what": "one cell of amorphous P₀.₆Zr₀.₄O₂.₃", "formula": "Zr12O69P18", "method": "Quenched from the melt with the learned potential PET-MAD, which also gave the vibrations, and relaxed with its cell in r²SCAN (our DFT code). The gap with vibrations is from one snapshot, so its difference from the gap at rest is noisy. A gap is at Γ. It passes over one filled level for every 20 anions, and up to as many empty ones that are spread over fewer than ten atoms. The optical permittivity is from r²SCAN in VASP.", "check_against_measurements": {"summary": "Barriers for holes were compared with 18 photoemission values from three groups, mostly of simple oxides on GaN. A change of insulator within one group's values was 0.63 eV off, against 1.03 eV for predicting no change, but among the metal oxides alone it was hardly better than predicting no change. Barriers for electrons failed the same check (1.6 eV off, no better than no change), and oxynitrides, the interface's own dipole and the other properties are unchecked.", "properties": {"barrier for holes": {"bar": "missed, with an error in a change of 0.63 eV, where 0.5 was allowed and predicting no change gives 1.03", "least_change_taken_as_resolved": "0.65 eV"}}, "failed": {"barrier for electrons": "an error in a change of 1.63 eV, against a bar of 0.50 and 1.60 for predicting no change"}}, "known_limit": "Against 12 measured cases on GaN and SiC, ten of this method's conduction edges were within about 0.8 eV, as often high as low. MgO's was about 3 eV too low, and that of an oxide of Al and Ti 1.5 eV too high. So a change in the barrier for electrons between insulators was no better than predicting none.", "caveats": ["By our own rule, a cell is partly crystallised if its cations' strongest Bragg peak is over half a perfect crystal's. Glassy ones have 0.15 to 0.4 of it, and some lie between.", "The hybrid's gaps of these glasses can miss those of real films by about 2 eV either way. Silica's is 9.9 eV against a measured 8.9 (Afanas'ev and Stesmans, 2000), and MgO's barriers on GaN are 2.3 eV for holes and 0.1 for electrons, against a measured 1.2 and 2.8 (Supardan and colleagues, 2019)."], "quench_ps": 13.8, "partly_crystallised": false, "density_g_cm3": 3.125, "optical_permittivity_zz": 2.848, "gap_ev": {"r2scan": 5.077, "hse06": 6.276, "dielectric_dependent_pbe0": 8.117, "dielectric_dependent_pbe0_with_vibrations": 7.781}, "cations": {"P": {"anions_around": 4.0, "median_bond_angstrom": 1.529}, "Zr": {"anions_around": 5.833, "median_bond_angstrom": 2.084}}, "largest_force_left_ev_angstrom": 0.331, "structure_from_learned_potential": {"lattice_angstrom": [[11.364, 0.0, 0.0], [0.0, 11.364, 0.0], [0.0, 0.0, 11.364]], "sites_fractional": [["O", 0.4706, 0.17, 0.5754], ["O", 0.8302, 0.229, 0.597], ["O", 0.857, 0.2509, 0.2636], ["P", 0.753, 0.992, 0.0821], ["P", 0.8315, 0.704, 0.6242], ["O", 0.8463, 0.6591, 0.7466], ["Zr", 0.7654, 0.6664, 0.9161], ["P", 0.3738, 0.8046, 0.8831], ["O", 0.4718, 0.4529, 0.4458], ["O", 0.3543, 0.9691, 0.0956], ["Zr", 0.6258, 0.928, 0.3432], ["O", 0.9727, 0.3341, 0.9512], ["O", 0.0249, 0.1345, 0.5667], ["P", 0.2525, 0.2929, 0.1941], ["O", 0.3151, 0.1726, 0.1552], ["O", 0.3316, 0.2005, 0.4129], ["O", 0.1489, 0.9573, 0.1863], ["O", 0.2386, 0.4145, 0.6514], ["O", 0.8729, 0.8102, 0.9255], ["O", 0.1619, 0.2866, 0.8169], ["P", 0.41, 0.6974, 0.3025], ["Zr", 0.8341, 0.4117, 0.5969], ["O", 0.3795, 0.7075, 0.9807], ["O", 0.7087, 0.9885, 0.9578], ["O", 0.2027, 0.9803, 0.4009], ["O", 0.1907, 0.4547, 0.4373], ["O", 0.441, 0.5447, 0.6683], ["O", 0.8846, 0.5316, 0.9223], ["P", 0.7387, 0.1951, 0.2335], ["O", 0.3127, 0.448, 0.8584], ["Zr", 0.0669, 0.1597, 0.9188], ["O", 0.3083, 0.7443, 0.2225], ["P", 0.6445, 0.3435, 0.8139], ["O", 0.8531, 0.442, 0.1312], ["P", 0.8884, 0.4073, 0.8792], ["Zr", 0.1624, 0.1476, 0.4472], ["Zr", 0.3431, 0.5206, 0.5272], ["O", 0.9335, 0.7649, 0.5648], ["O", 0.8819, 0.9391, 0.0961], ["P", 0.4587, 0.1642, 0.4331], ["O", 0.3809, 0.7391, 0.7674], ["O", 0.041, 0.6134, 0.4226], ["Zr", 0.2362, 0.833, 0.0886], ["Zr", 0.9899, 0.3229, 0.1575], ["P", 0.3708, 0.1507, 0.6702], ["Zr", 0.5577, 0.0448, 0.8646], ["O", 0.5023, 0.7962, 0.3172], ["O", 0.017, 0.1669, 0.0788], ["O", 0.8655, 0.6285, 0.2496], ["O", 0.5557, 0.4206, 0.8736], ["O", 0.6723, 0.9271, 0.1641], ["O", 0.543, 0.255, 0.3893], ["O", 0.4568, 0.1295, 0.9914], ["O", 0.7079, 0.0969, 0.3176], ["O", 0.7637, 0.3478, 0.8927], ["O", 0.2374, 0.1075, 0.961], ["Zr", 0.9109, 0.7374, 0.3813], ["P", 0.1002, 0.9644, 0.3103], ["O", 0.1614, 0.253, 0.2878], ["O", 0.2561, 0.8658, 0.9088], ["Zr", 0.4517, 0.5746, 0.8328], ["O", 0.4806, 0.041, 0.3893], ["O", 0.8538, 0.0053, 0.6192], ["O", 0.3577, 0.3668, 0.2288], ["O", 0.6684, 0.9844, 0.7358], ["O", 0.017, 0.9796, 0.9229], ["O", 0.6148, 0.2141, 0.8129], ["O", 0.6567, 0.9778, 0.519], ["O", 0.9207, 0.4077, 0.7469], ["O", 0.9761, 0.416, 0.4921], ["O", 0.4166, 0.0546, 0.7483], ["O", 0.3701, 0.267, 0.7457], ["O", 0.1763, 0.3458, 0.0985], ["O", 0.4634, 0.5873, 0.2469], ["O", 0.7344, 0.8075, 0.6325], ["O", 0.6115, 0.6554, 0.8549], ["O", 0.3547, 0.669, 0.4235], ["P", 0.9638, 0.8808, 0.993], ["P", 0.9155, 0.1338, 0.6417], ["O", 0.7624, 0.8252, 0.376], ["O", 0.689, 0.5002, 0.2712], ["O", 0.7946, 0.5978, 0.5455], ["O", 0.032, 0.8505, 0.3322], ["P", 0.7266, 0.9472, 0.6247], ["O", 0.6812, 0.3933, 0.6935], ["P", 0.783, 0.5436, 0.1848], ["P", 0.3398, 0.0925, 0.0454], ["O", 0.0278, 0.0742, 0.3357], ["P", 0.2625, 0.3606, 0.7709], ["O", 0.0332, 0.4442, 0.2832], ["O", 0.7653, 0.1258, 0.11], ["O", 0.253, 0.1283, 0.6152], ["O", 0.9416, 0.1456, 0.7715], ["P", 0.0639, 0.4833, 0.4073], ["O", 0.0553, 0.8008, 0.0491], ["O", 0.4785, 0.8901, 0.897], ["O", 0.726, 0.6145, 0.0836], ["Zr", 0.5273, 0.4142, 0.2885], ["O", 0.6445, 0.2826, 0.1991]]}, "structure_after_r2scan": {"lattice_angstrom": [[10.876, -0.016, -0.148], [-0.016, 10.979, -0.308], [-0.148, -0.308, 12.277]], "sites_fractional": [["O", 0.5197, 0.1632, 0.6012], ["O", 0.8357, 0.1864, 0.6064], ["O", 0.8437, 0.2881, 0.2722], ["P", 0.7282, 0.0006, 0.1008], ["P", 0.8107, 0.6711, 0.6106], ["O", 0.8546, 0.6812, 0.7283], ["Zr", 0.7688, 0.6597, 0.8797], ["P", 0.3594, 0.794, 0.9138], ["O", 0.5501, 0.5099, 0.4121], ["O", 0.3431, 0.005, 0.1117], ["Zr", 0.6256, 0.9501, 0.3564], ["O", 0.947, 0.3172, 0.9132], ["O", 0.0391, 0.0871, 0.575], ["P", 0.2961, 0.2964, 0.2346], ["O", 0.3736, 0.2313, 0.1386], ["O", 0.4191, 0.3129, 0.4845], ["O", 0.1224, 0.9638, 0.2007], ["O", 0.1776, 0.2974, 0.6034], ["O", 0.8492, 0.8208, 0.9292], ["O", 0.1537, 0.2587, 0.8046], ["P", 0.3987, 0.7249, 0.2934], ["Zr", 0.787, 0.3671, 0.5844], ["O", 0.3653, 0.7389, 0.026], ["O", 0.6855, 0.9975, 0.9835], ["O", 0.2052, 0.9895, 0.3984], ["O", 0.1753, 0.496, 0.4774], ["O", 0.4314, 0.5579, 0.6121], ["O", 0.9099, 0.5373, 0.8897], ["P", 0.7317, 0.2078, 0.2534], ["O", 0.272, 0.4443, 0.7529], ["Zr", 0.0535, 0.1665, 0.9209], ["O", 0.287, 0.7686, 0.2276], ["P", 0.6206, 0.3356, 0.8138], ["O", 0.9107, 0.469, 0.1165], ["P", 0.8772, 0.4081, 0.851], ["Zr", 0.1599, 0.1639, 0.4637], ["Zr", 0.3736, 0.5009, 0.4688], ["O", 0.9072, 0.6962, 0.5274], ["O", 0.8609, 0.9399, 0.1061], ["P", 0.5248, 0.2213, 0.4829], ["O", 0.3453, 0.6939, 0.8222], ["O", 0.9919, 0.5399, 0.3536], ["Zr", 0.2257, 0.856, 0.0952], ["Zr", 0.9999, 0.3318, 0.1937], ["P", 0.3954, 0.1245, 0.6523], ["Zr", 0.5579, 0.0258, 0.859], ["O", 0.4796, 0.8351, 0.3319], ["O", 0.0059, 0.2094, 0.0803], ["O", 0.8909, 0.6836, 0.1959], ["O", 0.5081, 0.3997, 0.8582], ["O", 0.6464, 0.9421, 0.1792], ["O", 0.6493, 0.2869, 0.4842], ["O", 0.4537, 0.1228, 0.9739], ["O", 0.7331, 0.1046, 0.3297], ["O", 0.7353, 0.3942, 0.884], ["O", 0.2259, 0.1455, 0.9919], ["Zr", 0.9051, 0.7263, 0.3602], ["P", 0.0932, 0.9753, 0.3208], ["O", 0.2654, 0.2074, 0.3183], ["O", 0.2467, 0.8777, 0.9231], ["Zr", 0.4422, 0.5487, 0.7679], ["O", 0.5106, 0.1154, 0.4007], ["O", 0.8595, 0.9607, 0.6223], ["O", 0.3806, 0.3999, 0.2805], ["O", 0.6715, 0.9527, 0.7351], ["O", 0.9967, 0.9951, 0.9531], ["O", 0.6242, 0.2, 0.8293], ["O", 0.65, 0.9723, 0.5286], ["O", 0.8846, 0.3909, 0.7292], ["O", 0.951, 0.4256, 0.5209], ["O", 0.4255, 0.0302, 0.733], ["O", 0.3587, 0.2428, 0.7202], ["O", 0.1868, 0.3564, 0.1802], ["O", 0.4753, 0.6334, 0.224], ["O", 0.7125, 0.7799, 0.6007], ["O", 0.6063, 0.628, 0.8179], ["O", 0.3504, 0.6606, 0.3918], ["P", 0.9423, 0.887, 0.0053], ["P", 0.9283, 0.0938, 0.6465], ["O", 0.7545, 0.8221, 0.3657], ["O", 0.7293, 0.5327, 0.2258], ["O", 0.7414, 0.5536, 0.581], ["O", 0.0223, 0.8593, 0.3502], ["P", 0.7198, 0.9222, 0.6229], ["O", 0.639, 0.3685, 0.6968], ["P", 0.8214, 0.5745, 0.1418], ["P", 0.3467, 0.1213, 0.0502], ["O", 0.0226, 0.0937, 0.347], ["P", 0.2294, 0.3162, 0.7194], ["O", 0.068, 0.3259, 0.3739], ["O", 0.7474, 0.1403, 0.1337], ["O", 0.3021, 0.0897, 0.5655], ["O", 0.9556, 0.1054, 0.7675], ["P", 0.0477, 0.452, 0.4355], ["O", 0.0419, 0.805, 0.0474], ["O", 0.4767, 0.8677, 0.8936], ["O", 0.7502, 0.6129, 0.0404], ["Zr", 0.5599, 0.4744, 0.2646], ["O", 0.6175, 0.2858, 0.2446]]}, "run_times": ["r²SCAN and HSE06 on the channel's crystal in our DFT code (8 atoms): 8 s on 16 vCPUs (Intel Xeon).", "melt, quench and vibrations of the glass with PET-MAD, 6 runs (99 atoms): 1,820 to 2,513 s each on 4 vCPUs (AMD EPYC).", "r²SCAN relaxation of the glass in our DFT code, 6 runs (99 atoms): 142 to 941 s each on 16 vCPUs (AMD EPYC, Intel Xeon).", "levels of the glass in our DFT code, once with HSE06 and twice with dielectric-dependent PBE0, 6 runs (99 atoms): 174 to 318 s each on 16 vCPUs (AMD EPYC).", "melt and quench of the insulator on the channel with PET-MAD, 10 runs (279 atoms): 937 to 1,573 s each on 16 vCPUs (AMD EPYC, Intel Xeon).", "r²SCAN relaxation of the stack in our DFT code, 10 runs (375 atoms): 216 to 715 s each on 16 vCPUs (Intel Xeon)."]}